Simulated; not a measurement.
{"formula": "MnZn5", "space_group": "Amm2", "property": "orbital make-up of the electronic states", "method": {"name": "r²SCAN, with Löwdin's projections of the states", "program": "our DFT code", "known_error": "In our tests on 61 crystals, our DFT code and VASP agreed within 0.05 eV on a centre and 1 point on a share nine times in ten, but another choice of orbitals often changes a share by 10 to 60% of itself, and typically moves a centre by 0.1 eV, or by 0.3 for an early metal's d and 0.7 for a metal's p."}, "notes": ["Our DFT code projects the states on free atoms' orbitals, made orthogonal by Löwdin's method, and our own script averages over energy, so counts and shares are approximate.", "A shell's centre is the mean energy of the middle 80% of its filled states, over all its element's atoms, and its marks are the means around their 10% and 90% points. Its count includes its share of the bonds, so a formally empty shell has one too.", "In our tests against measurement (in arXiv:1505.05245 and arXiv:2007.11150), r²SCAN put the d states of Zn and Cd 1.6 to 3.2 eV too high.", "Energies are from the Fermi level, and states are counted down to −12 eV, or −17 for Zn 3d. A shell may have gaps between its marks, so its centre is a mean and needn't be a level. Weight in a distant band can pull a mark far out, and the centre too.", "Densities of states are of both spins, and are converged to about 5%, except beside narrow peaks and in dips. Those at the Fermi level are averaged over about 0.1 eV, so beside a steep edge they take in its tail.", "The remaining notes are on the crystal's structure and ground state.", "r²SCAN can give a metal moments that are too large, or that the real one lacks, and can choose the wrong order."], "caution": "Some of these results are doubtful; see the notes after them.", "structure": {"cell": {"a": 4.325, "b": 2.786, "c": 14.056}, "sites": [["Mn", "2a", 0, 0, 0], ["Zn", "2a", 0, 0, 0.334], ["Zn", "2a", 0, 0, 0.6635], ["Zn", "2b", 0.5, 0, 0.2189], ["Zn", "2b", 0.5, 0, 0.5516], ["Zn", "2b", 0.5, 0, 0.8877]], "relaxed_in": "r²SCAN", "starting_structure": "a calculated one from the Alexandria database"}, "values": {"filled_shells": {"Mn 3d": {"electrons_per_atom": 5.8, "centre_eV": -3.07, "lower_mark_eV": -4.7, "upper_mark_eV": -1.1}, "Zn 3d": {"electrons_per_atom": 10.0, "centre_eV": -7.97, "lower_mark_eV": -8.6, "upper_mark_eV": -7.4}}, "states_at_the_fermi_level_per_eV_per_atom": 0.39, "mean_states_per_eV_per_atom_in_ranges_from_the_fermi_level": {"−1.5 to 0 eV": 0.3, "−0.3 to 0 eV": 0.34, "0 to 0.3 eV": 0.38, "0 to 1.5 eV": 0.43}, "shares_at_the_fermi_level_percent": {"Mn 3d": 38, "Zn 3d": 2, "the rest": 60}, "states_at_the_fermi_level_per_eV_per_atom_of_its_element": {"Mn 3d": 0.89, "Zn 3d": 0.01}}, "ground_state": {"method": "r²SCAN", "program": "our DFT code", "energy_above_hull_meV_per_atom": 35, "magnetic_order": "antiferromagnetic", "kind_of_order_is_decided_in_this_method": false}, "notes_on_the_results": {"notes": ["Within 1.5 eV of the Fermi level the density of states, per eV and atom and averaged over about 0.1 eV, is highest (0.54) at +1.30 eV. Within 1.5 eV of the Fermi level it is lowest (0.26) at −0.45 eV.", "The rest of the states lies in shells that aren't named, such as most elements' outer s, or in no orbital, as between the atoms. At the Fermi level it is so large that the named shells are a poor description. Most metals' empty p shells aren't projected on, so their neighbours' counts and shares take in part of that weight.", "The remaining notes are on the crystal's structure and ground state.", "Another structure of this formula, one from Alexandria in space group Cmmm, lies 24 meV per atom below the crystal.", "The magnetic order is undecided, since the lowest states are too close to rank with confidence.", "In its magnetic order, a distortion shifts atoms by up to 0.02 Å, which is averaged out in the structure that is given."]}, "run_times": {"this_property": ["Our DFT code, r²SCAN single point with density of states (24 atoms, 160 k-points, 945-point k-mesh for the density of states, spin-polarised): 11 min on 16 vCPUs (Intel Xeon)."]}}